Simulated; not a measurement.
{"formula": "MgAlSi", "space_group": "Pnma", "property": "Seebeck coefficient against doping and temperature", "of": {"carriers": "electrons"}, "method": {"name": "Boltzmann equation at a constant relaxation time, on r²SCAN's bands with spin–orbit coupling", "program": "The DFT code and BoltzTraP2 26.3.1", "known_error": "In our tests on six undoped semimetals at 300 K, it had the wrong sign in four, and missed the measured coefficients by 9 to 177 μV/K. In later tests with the DFT code on ScAs and WSi₂, whose bands overlap by over 1 eV, it had the right signs, and missed their small coefficients by up to 7 μV/K. Our only test on a doped crystal whose bands overlap by over 0.1 eV in r²SCAN was Cu₃SbSe₄, which is really a semiconductor, and there it missed measured coefficients by up to 340 μV/K."}, "notes": ["Each mass is that of one parabolic band with as many electrons and the same conductivity or Seebeck coefficient. Those are of the electrons alone, and count the undoped crystal's own among them.", "The values without an axis are for grains of all orientations side by side.", "While one sign of carrier conducts, the coefficient depends on how the relaxation time changes with energy, and not on its length. The second set of values has scattering in proportion to the density of states, which in doped crystals missed measurements by more, nearly always falling short, and sometimes had the wrong sign. Among undoped semimetals it had the measured sign in CoSi, NbP, NbAs, TaAs and ScAs, but on r²SCAN's bands not in Fe₂VAl.", "Doping only moves the Fermi level in the static crystal's bands, which is crude at 10²¹ per cm³. Phonon drag and polarons are left out, and whether the crystal can be so doped or so heated isn't calculated."], "caution": "Some of these results are doubtful; see the notes after them.", "values": {"seebeck_coefficient_microvolt_per_K": null}, "structure": {"cell": {"a": 6.566, "b": 3.998, "c": 8.003}, "sites": [["Mg", "4c", 0.038, 0.25, 0.1743], ["Al", "4c", 0.1392, 0.25, 0.5674], ["Si", "4c", 0.2586, 0.25, 0.8783]], "relaxed_in": "r²SCAN", "starting_structure": "a calculated one from the Materials Project"}, "ground_state": {"method": "r²SCAN", "program": "dft", "energy_above_hull_meV_per_atom": 77, "magnetic_order": "none"}, "notes_on_the_results": {"notes": ["The interpolation misses further points by about 22 meV, which is more than our check allows. So the figures are only a guide, and aren't counted as this crystal's values.", "The undoped crystal's own electrons and holes change the coefficient by 10 μV/K or more up to 10²¹ per cm³ at 300 K, up to 10²¹ at 600 K and up to 10²¹ at 900 K, and the second set's often at heavier doping and lower temperature too. Those values hang on the overlap, and on giving electrons and holes the same relaxation time. r²SCAN can close a real gap.", "The bands have an overlap of 2.20 eV, against an overlap of 2.04 eV without spin–orbit coupling. A narrow gap or an overlap can change much with the method, and these results with it.", "Within 0.3 eV of their bottom, the conduction bands have minima at a point near k = (0.28, 0.5, 0.5) (2 valleys, shared by 2 bands) and at the zone-boundary point k = (0.5, 0.5, 0.5) (one valley, shared by 2 bands, 0.06 eV higher). Here k is in the reciprocal axes of the conventional cell. Valleys with a barrier of under 15 meV between them count as one.", "BoltzTraP2 interpolated the bands from 777 k-points that symmetry leaves distinct, and misses further points in and around the overlap by about 22 meV.", "If the real crystal has a gap, even HSE06 may leave it too narrow or closed, since the structure was relaxed without one, which can move the bonds that set it.", "The undoped values hang on the overlap, and the coefficient above all on the assumption that electrons and holes have the same relaxation time.", "The highest power factor is sought among the dopings of 10¹⁷ to 10²¹ per cm³ that give the coefficient the carriers' own sign, and leave the Fermi level within 0.5 eV of the overlap. At 300, 600 and 900 K its coefficient is under 100 μV/K in size, so the carriers' own conduction of heat would leave a poor thermoelectric."]}, "run_times": {"this_property": ["r²SCAN+SOC single point with band energies, 4 runs (12 atoms, 240 k-points): from 17 s (bands at 45 k-points) to 33 s (bands at 248 k-points) on 16 vCPUs (AMD EPYC), summing to 1.8 min.", "BoltzTraP2, band interpolation and Boltzmann transport (12 atoms, 17 bands, 777 irreducible k-points): 28 s on 4 vCPUs (AMD EPYC).", "BoltzTraP2, band interpolation and search for valleys (12 atoms, 17 bands, 777 irreducible k-points): 21 s on 4 vCPUs (AMD EPYC).", "Together these used 31 vCPU-minutes."]}}